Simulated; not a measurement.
{"material": "Tl(0001) on Y₂SiO₅(001) (X2 oxyorthosilicate structure)", "family": "metal films on oxides and halides", "design": {"metal": "Tl(0001)", "substrate": "Y2SiO5(001)"}, "interface": "Tl(0001) on Y₂SiO₅(001) (X2 oxyorthosilicate structure)", "metal_structure": "hcp", "model": "A clean film on a clean face, at 0 K. It is strained to a common cell with at least six of its atoms to a layer, and never to a smaller one or a multiple of that, even where the two lattices match, so it usually meets the face at many different sites. The work of adhesion is the work to part them, or twice the metal's surface energy if that is less. The contact angle follows from it by the Young–Dupré equation.", "method": "r²SCAN+rVV10 with PAW at 450 eV, in the DFT code. The learned potential PET-MAD searched for the face's reconstruction and the film's placing, and DFT relaxed the lowest that it found, with the ceramic's lower half held and the film's outer layers rigid. There is no dipole correction. Each material's crystal and surface energy, and an insulator's band edges, were calculated once beforehand, and aren't among this design's timed runs.", "check_against_measurements": {"summary": "The work of adhesion was compared with published wetting, mostly read at second hand (Harding 1970, Ogino 1973, Li 1992, Gladkikh 2015, and others). Nearly all is of liquid drops, whose works were divided by 0.78, the median ratio of the liquids' measured tensions to the calculated surface energies. On 46 pairs, changes were 0.73 J/m² off, against 0.84 for predicting none, but changes of substrate alone were no better than predicting none, and Fe, Co and Ni on silica came out about 1 J/m² too low. So the least change is supported only for a change of metal. A single contact angle, fitted to all pairs, does better, at 0.60. Pairs that reacted in the laboratory were left out, though some are allowed here, such as Ti on MgO. The angle was not scored, and the height and the barrier are unchecked. Three pairs that were found later, on Y₂O₃ and BaTiO₃, were missed by 0.4 to 0.6 J/m², and leave those figures nearly as they are. Only 16 of the listed crystals were compared, so the rest are unchecked, as are films of Sb, Bi and compounds.", "properties": {"work of adhesion": {"bar": "missed, with an error in a change of 0.73 J/m² where at most 0.45 was allowed, and 73% of signs right where 80% were needed", "least_change_taken_as_resolved": "0.8 J/m²"}}, "failed": {"a work of adhesion's change between two substrates": "an error in a change of 0.68 J/m², against a bar of 0.45 and 0.60 for predicting no change"}}, "work_of_adhesion_J_per_m2": 0.64, "work_to_part_J_per_m2": 0.64, "work_to_part_before_sides_relax_J_per_m2": 0.84, "work_to_part_by_PET_MAD_J_per_m2": 0.47, "given_back_as_sides_relax_J_per_m2": {"film": 0.13, "ceramic": 0.08}, "contact_angle_degrees": 69, "metal_surface_energy_J_per_m2": 0.47, "ceramic_surface_energy_mean_of_both_faces_J_per_m2": 1.57, "first_layer_above_highest_ceramic_atom_angstrom": 2.54, "first_layer_to_nearest_ceramic_atom": {"Tl–Y": {"least_angstrom": 3.22, "mean_angstrom": 3.75, "film_atoms": 14, "film_atoms_near_the_least": 4, "near_means_within_angstrom": 0.35}, "Tl–O": {"least_angstrom": 2.48, "mean_angstrom": 3.31, "film_atoms": 14, "film_atoms_near_the_least": 3, "near_means_within_angstrom": 0.35}, "Tl–Si": {"least_angstrom": 3.53, "mean_angstrom": 4.49, "film_atoms": 14, "film_atoms_near_the_least": 3, "near_means_within_angstrom": 0.35}}, "in_the_top_angstrom_of_a_cell_of_the_bare_face": "4 O and 1 Y", "area_angstrom2": 144.6, "film_principal_strains": [0.0388, -0.0569], "angle_as_laid_between_film_shortest_in_plane_bond_and_face_shortest_repeat_degrees": 8.2, "k_mesh": [2, 2, 1], "electron_barrier_with_HSE06_edges_eV": 2.84, "ceramic_HSE06_gap_on_its_mesh_eV": 6.59, "barrier_range_over_the_middle_atoms_eV": 0.62, "barrier_definition": "The bulk's HSE06 conduction edge, lined up on the electrostatic potential at the slab's middle atoms, less the slab's r²SCAN+rVV10 Fermi level. The range is the span of those atoms' line-ups. That span is between single sites of a thin, relaxed slab, and isn't the mean's error. In 173 test designs the innermost atoms alone moved the mean by at most about 0.25 eV.", "bulk_HSE06_and_r2SCAN_edges_seconds_on_16_CPUs": 223, "crystals": ["Y₂SiO₅ is indexed in C2/c, with a = 14.403 Å, b = 6.693 Å, c = 10.373 Å, β = 122.2°, as DFT relaxed it. It started from the Crystallography Open Database's entry 1542007, which PET-MAD relaxed first."], "structure_relaxed_by_PET_MAD": {"cell_angstrom": [[-10.761, 6.069, 0.0], [-2.3, -12.139, 0.0], [0.0, 0.0, 29.685]], "elements": ["Y", "Y", "Y", "O", "O", "O", "O", "O", "O", "O", "O", "O", "Y", "Y", "Y", "O", "O", "O", "O", "O", "O", "Si", "Si", "Si", "Si", "Si", "Si", "O", "O", "O", "O", "O", "O", "Y", "Y", "Y", "O", "O", "O", "O", "O", "O", "O", "O", "O", "Y", "Y", "Y", "Y", "Y", "Y", "O", "O", "O", "O", "O", "O", "O", "O", "O", "Y", "Y", "Y", "O", "O", "O", "O", "O", "O", "Si", "Si", "Si", "Si", "Si", "Si", "O", "O", "O", "O", "O", "O", "Y", "Y", "Y", "O", "O", "O", "O", "O", "O", "O", "O", "O", "Y", "Y", "Y", "Tl", "Tl", "Tl", "Tl", "Tl", "Tl", "Tl", "Tl", "Tl", "Tl", "Tl", "Tl", "Tl", "Tl", "Tl", "Tl", "Tl", "Tl", "Tl", "Tl", "Tl", "Tl", "Tl", "Tl", "Tl", "Tl", "Tl", "Tl", "Tl", "Tl", "Tl", "Tl", "Tl", "Tl", "Tl", "Tl", "Tl", "Tl", "Tl", "Tl", "Tl", "Tl", "Tl", "Tl", "Tl", "Tl", "Tl", "Tl", "Tl", "Tl", "Tl", "Tl", "Tl", "Tl", "Tl", "Tl"], "positions_angstrom": [[-3.881, -7.128, 5.669], [-9.522, 5.011, 5.669], [-6.701, -1.059, 5.669], [-8.947, -0.247, 5.5], [-6.126, -6.316, 5.5], [-1.006, -0.247, 5.5], [-2.956, -9.04, 5.752], [-8.597, 3.099, 5.752], [-5.777, -2.97, 5.752], [-11.09, -5.138, 6.25], [-5.97, 0.931, 6.25], [-3.149, -5.138, 6.25], [-7.146, -4.426, 6.514], [-4.325, -10.495, 6.514], [-9.966, 1.644, 6.514], [-10.925, -1.92, 6.462], [-8.105, -7.99, 6.462], [-2.985, -1.92, 6.462], [-8.233, -2.395, 6.711], [-5.413, -8.464, 6.711], [-11.054, 3.674, 6.711], [-9.483, -1.318, 6.63], [-6.663, -7.388, 6.63], [-1.542, -1.318, 6.63], [-10.447, -5.522, 7.696], [-5.326, 0.547, 7.696], [-2.506, -5.522, 7.696], [-2.897, -7.14, 7.769], [-10.838, -7.14, 7.769], [-5.717, -1.07, 7.769], [-8.87, -5.231, 7.824], [-3.75, 0.838, 7.824], [-11.691, 0.838, 7.824], [-12.323, -3.008, 7.683], [-7.203, 3.062, 7.683], [-4.382, -3.008, 7.683], [-9.261, -0.473, 8.027], [-6.441, -6.542, 8.027], [-1.32, -0.473, 8.027], [-6.436, -3.737, 8.432], [-3.616, -9.806, 8.432], [-9.256, 2.332, 8.432], [-11.341, -4.798, 8.832], [-6.22, 1.272, 8.832], [-3.4, -4.798, 8.832], [-7.558, -1.705, 9.018], [-4.737, -7.774, 9.018], [-10.378, 4.365, 9.018], [-7.45, -5.254, 9.635], [-2.353, 0.818, 9.633], [-10.271, 0.814, 9.634], [-11.717, -2.305, 9.752], [-8.919, -8.388, 9.769], [-3.801, -2.31, 9.794], [-8.613, -3.254, 10.289], [-5.798, -9.31, 10.288], [-0.667, -3.246, 10.293], [-8.532, -0.352, 10.584], [-5.677, -6.395, 10.598], [-0.593, -0.341, 10.582], [-10.654, -4.026, 10.914], [-5.564, 2.049, 10.991], [-2.71, -4.035, 10.909], [-3.342, -7.855, 10.899], [-8.999, 4.289, 10.919], [-6.185, -1.796, 10.934], [-9.314, -5.984, 10.876], [-4.207, 0.089, 10.914], [-1.367, -5.989, 10.889], [-1.749, -7.604, 10.932], [-9.705, -7.596, 10.937], [-4.593, -1.529, 10.975], [-5.528, -5.663, 12.047], [-2.739, -11.764, 12.032], [-8.375, 0.367, 12.036], [-6.829, -4.651, 12.038], [-4.007, -10.716, 12.029], [-9.656, 1.406, 12.026], [-12.082, -5.035, 12.294], [-6.962, 1.002, 12.33], [-4.125, -4.984, 12.326], [-7.872, -2.658, 12.243], [-5.019, -8.701, 12.209], [-10.658, 3.411, 12.239], [-11.763, -1.989, 12.315], [-8.947, -8.036, 12.32], [-3.85, -1.947, 12.374], [-9.372, -4.099, 12.926], [-4.213, 2.041, 12.94], [-1.417, -4.076, 12.919], [-8.908, -0.773, 13.104], [-6.028, -6.811, 13.121], [-0.951, -0.76, 13.108], [-8.333, -6.034, 13.056], [-3.247, 0.088, 13.079], [-11.165, 0.018, 13.065], [-14.975, -13.123, 15.928], [-18.244, -12.457, 15.736], [-10.719, -17.732, 16.287], [-12.702, -10.405, 15.994], [-16.205, -9.779, 14.599], [-19.404, -8.999, 15.733], [-11.72, -13.917, 15.939], [-13.624, -7.01, 15.831], [-17.025, -6.522, 16.188], [-9.424, -11.533, 15.347], [-13.609, -16.422, 14.611], [-16.931, -15.823, 15.827], [-17.915, -3.114, 15.316], [-10.407, -8.095, 15.321], [-13.778, -14.858, 18.568], [-16.979, -13.926, 18.656], [-20.195, -13.167, 18.727], [-11.563, -12.141, 18.694], [-14.853, -11.283, 18.594], [-18.076, -10.424, 18.538], [-10.538, -15.64, 18.719], [-12.548, -8.71, 18.716], [-15.77, -7.994, 18.652], [-19.145, -6.998, 18.618], [-12.866, -18.273, 18.565], [-13.726, -5.21, 18.651], [-16.936, -4.361, 18.61], [-9.395, -9.558, 18.413], [-14.885, -13.234, 21.426], [-18.124, -12.367, 21.426], [-10.602, -17.569, 21.426], [-12.69, -10.633, 21.426], [-15.929, -9.766, 21.426], [-19.168, -8.898, 21.426], [-11.646, -14.101, 21.426], [-13.735, -7.164, 21.426], [-16.974, -6.297, 21.426], [-9.452, -11.5, 21.426], [-13.84, -16.702, 21.426], [-17.079, -15.835, 21.426], [-18.018, -2.829, 21.426], [-10.496, -8.031, 21.426], [-13.457, -14.679, 24.185], [-16.696, -13.812, 24.185], [-19.935, -12.945, 24.185], [-11.263, -12.078, 24.185], [-14.502, -11.211, 24.185], [-17.74, -10.344, 24.185], [-10.218, -15.546, 24.185], [-12.307, -8.61, 24.185], [-15.546, -7.742, 24.185], [-18.785, -6.875, 24.185], [-12.413, -18.147, 24.185], [-13.352, -5.141, 24.185], [-16.59, -4.274, 24.185], [-9.068, -9.477, 24.185]]}, "structure_relaxed_by_DFT": {"cell_angstrom": [[-10.761, 6.069, 0.0], [-2.3, -12.139, 0.0], [0.0, 0.0, 29.685]], "elements": ["Y", "Y", "Y", "O", "O", "O", "O", "O", "O", "O", "O", "O", "Y", "Y", "Y", "O", "O", "O", "O", "O", "O", "Si", "Si", "Si", "Si", "Si", "Si", "O", "O", "O", "O", "O", "O", "Y", "Y", "Y", "O", "O", "O", "O", "O", "O", "O", "O", "O", "Y", "Y", "Y", "Y", "Y", "Y", "O", "O", "O", "O", "O", "O", "O", "O", "O", "Y", "Y", "Y", "O", "O", "O", "O", "O", "O", "Si", "Si", "Si", "Si", "Si", "Si", "O", "O", "O", "O", "O", "O", "Y", "Y", "Y", "O", "O", "O", "O", "O", "O", "O", "O", "O", "Y", "Y", "Y", "Tl", "Tl", "Tl", "Tl", "Tl", "Tl", "Tl", "Tl", "Tl", "Tl", "Tl", "Tl", "Tl", "Tl", "Tl", "Tl", "Tl", "Tl", "Tl", "Tl", "Tl", "Tl", "Tl", "Tl", "Tl", "Tl", "Tl", "Tl", "Tl", "Tl", "Tl", "Tl", "Tl", "Tl", "Tl", "Tl", "Tl", "Tl", "Tl", "Tl", "Tl", "Tl", "Tl", "Tl", "Tl", "Tl", "Tl", "Tl", "Tl", "Tl", "Tl", "Tl", "Tl", "Tl", "Tl", "Tl"], "positions_angstrom": [[-3.881, -7.128, 5.669], [-9.522, 5.011, 5.669], [-6.701, -1.059, 5.669], [-8.947, -0.247, 5.5], [-6.126, -6.316, 5.5], [-1.006, -0.247, 5.5], [-2.956, -9.04, 5.752], [-8.597, 3.099, 5.752], [-5.777, -2.97, 5.752], [-11.09, -5.138, 6.25], [-5.97, 0.931, 6.25], [-3.149, -5.138, 6.25], [-7.146, -4.426, 6.514], [-4.325, -10.495, 6.514], [-9.966, 1.644, 6.514], [-10.925, -1.92, 6.462], [-8.105, -7.99, 6.462], [-2.985, -1.92, 6.462], [-8.233, -2.395, 6.711], [-5.413, -8.464, 6.711], [-11.054, 3.674, 6.711], [-9.483, -1.318, 6.63], [-6.663, -7.388, 6.63], [-1.542, -1.318, 6.63], [-10.447, -5.522, 7.696], [-5.326, 0.547, 7.696], [-2.506, -5.522, 7.696], [-2.897, -7.14, 7.769], [-10.838, -7.14, 7.769], [-5.717, -1.07, 7.769], [-8.87, -5.231, 7.824], [-3.75, 0.838, 7.824], [-11.691, 0.838, 7.824], [-12.323, -3.008, 7.683], [-7.203, 3.062, 7.683], [-4.382, -3.008, 7.683], [-9.261, -0.473, 8.027], [-6.441, -6.542, 8.027], [-1.32, -0.473, 8.027], [-6.436, -3.737, 8.432], [-3.616, -9.806, 8.432], [-9.256, 2.332, 8.432], [-11.341, -4.798, 8.832], [-6.22, 1.272, 8.832], [-3.4, -4.798, 8.832], [-7.558, -1.705, 9.018], [-4.737, -7.774, 9.018], [-10.378, 4.365, 9.018], [-7.457, -5.251, 9.642], [-2.357, 0.82, 9.642], [-10.278, 0.816, 9.643], [-11.706, -2.296, 9.737], [-8.903, -8.376, 9.741], [-3.788, -2.299, 9.768], [-8.6, -3.253, 10.282], [-5.783, -9.31, 10.287], [-0.656, -3.248, 10.282], [-8.528, -0.353, 10.56], [-5.676, -6.393, 10.57], [-0.589, -0.343, 10.555], [-10.644, -4.016, 10.922], [-5.547, 2.068, 11.002], [-2.698, -4.02, 10.92], [-3.328, -7.866, 10.884], [-8.984, 4.274, 10.898], [-6.17, -1.81, 10.916], [-9.316, -5.983, 10.863], [-4.208, 0.092, 10.904], [-1.368, -5.986, 10.884], [-1.737, -7.6, 10.924], [-9.692, -7.595, 10.916], [-4.58, -1.526, 10.955], [-5.524, -5.678, 12.029], [-2.727, -11.778, 12.012], [-8.364, 0.356, 12.019], [-6.827, -4.669, 12.02], [-3.998, -10.732, 12.008], [-9.646, 1.394, 12.008], [-12.066, -5.053, 12.268], [-6.946, 0.988, 12.312], [-4.12, -4.996, 12.304], [-7.85, -2.672, 12.245], [-4.986, -8.717, 12.22], [-10.64, 3.4, 12.239], [-11.745, -1.995, 12.302], [-8.919, -8.049, 12.288], [-3.819, -1.961, 12.341], [-9.351, -4.108, 12.901], [-4.187, 2.03, 12.924], [-1.391, -4.084, 12.897], [-8.888, -0.79, 13.084], [-6.017, -6.835, 13.095], [-0.932, -0.784, 13.081], [-8.328, -6.051, 13.058], [-3.229, 0.072, 13.083], [-11.152, 0.012, 13.087], [-15.043, -13.14, 15.888], [-18.297, -12.405, 15.795], [-10.796, -17.714, 16.248], [-12.715, -10.508, 16.036], [-16.231, -9.783, 14.581], [-19.404, -8.988, 15.803], [-11.725, -13.93, 15.982], [-13.637, -7.042, 15.885], [-17.006, -6.446, 16.189], [-9.421, -11.54, 15.31], [-13.609, -16.351, 14.599], [-16.986, -15.884, 15.889], [-17.936, -3.067, 15.287], [-10.496, -8.11, 15.324], [-13.755, -14.916, 18.446], [-16.95, -13.918, 18.54], [-20.227, -13.193, 18.605], [-11.503, -12.152, 18.61], [-14.815, -11.303, 18.486], [-18.003, -10.462, 18.461], [-10.496, -15.651, 18.606], [-12.507, -8.711, 18.598], [-15.742, -8.034, 18.538], [-19.11, -6.988, 18.523], [-12.86, -18.309, 18.469], [-13.658, -5.25, 18.578], [-16.902, -4.332, 18.528], [-9.384, -9.589, 18.171], [-14.931, -13.222, 21.13], [-18.17, -12.355, 21.13], [-10.648, -17.557, 21.13], [-12.736, -10.621, 21.13], [-15.975, -9.754, 21.13], [-19.214, -8.887, 21.13], [-11.692, -14.089, 21.13], [-13.781, -7.153, 21.13], [-17.02, -6.286, 21.13], [-9.498, -11.488, 21.13], [-13.886, -16.69, 21.13], [-17.125, -15.823, 21.13], [-18.064, -2.817, 21.13], [-10.542, -8.02, 21.13], [-13.503, -14.667, 23.889], [-16.742, -13.8, 23.889], [-19.981, -12.933, 23.889], [-11.309, -12.066, 23.889], [-14.548, -11.199, 23.889], [-17.786, -10.332, 23.889], [-10.264, -15.534, 23.889], [-12.353, -8.598, 23.889], [-15.592, -7.731, 23.889], [-18.831, -6.864, 23.889], [-12.459, -18.136, 23.889], [-13.398, -5.13, 23.889], [-16.636, -4.263, 23.889], [-9.114, -9.465, 23.889]]}, "notes_on_the_results": {"warnings": ["In every placing that PET-MAD tried, some atom left its layer, so this interface is not abrupt."]}, "run_times": ["search of a film's placings with PET-MAD (152 atoms): 163 s on 16 vCPUs (AMD EPYC).", "r²SCAN+rVV10 relaxation of a slab, 5 runs (56 to 152 atoms): 43 to 292 s each on 16 vCPUs (AMD EPYC).", "r²SCAN+rVV10 levels of a slab (152 atoms): 78 s on 16 vCPUs (AMD EPYC)."]}